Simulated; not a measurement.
{"formula": "Mg2TaVO6", "space_group": "P2_1/m", "property": "altermagnetism and spin splitting", "method": {"name": "r²SCAN+U (U = 1 eV on V)", "program": "dft", "known_error": "Its classing of a given order agreed with a second analysis for all 137 antiferromagnets in our tests, so it is as sure as the calculated order and structure."}, "notes": ["The values leave out spin–orbit coupling.", "The remaining notes are on the crystal's structure and ground state.", "In our tests on oxides, the gap in r²SCAN with a U missed measured ones by 0.5 eV on average, and was about as often too wide as too narrow.", "r²SCAN+U can choose the wrong magnetic order, or give one to a crystal that really has none."], "values": {"is_altermagnet": false, "largest_spin_moment_within_a_sphere_μB": 1.52, "best_other_order_less_best_altermagnet_meV_per_magnetic_atom": -1.5}, "structure": {"cell": {"a": 5.149, "b": 7.513, "c": 5.349, "beta": 90.84}, "sites": [["Mg", "2e", 0.0046, 0.25, 0.5387], ["Mg", "2e", 0.5189, 0.25, 0.0695], ["Ta", "2a", 0, 0, 0], ["V", "2d", 0.5, 0, 0.5], ["O", "2e", 0.1347, 0.25, 0.9387], ["O", "2e", 0.3778, 0.25, 0.4333], ["O", "4f", 0.1698, 0.5688, 0.6909], ["O", "4f", 0.3188, 0.5684, 0.1815]], "relaxed_in": "r²SCAN+U (U = 1 eV on V)", "starting_structure": "a calculated one from the Alexandria database"}, "ground_state": {"method": "r²SCAN+U", "program": "dft", "energy_above_hull_meV_per_atom": 91, "magnetic_order": "antiferromagnetic"}, "notes_on_the_results": {"notes": ["In the calculated order, spins are opposed in all of the V–V pairs at 3.76 Å and in all at 5.15 Å. The real crystal's pattern can be another.", "It isn't an altermagnet, since a translation takes one spin's atoms to the other's, which makes the two spins' bands the same at every k-point. Of the orders that were searched, the best altermagnet lies 1.5 meV per V higher. That compares the best order of each sort on the structure and k-points of the search's rougher runs, and so leaves out what each gains by relaxing."]}}